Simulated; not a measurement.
{"formula": "InAlN2", "space_group": "I-42d", "property": "point defect", "of": {"defect": "Mg on Al's site"}, "method": {"name": "HSE06 supercell at one k-point, with the atoms held where r²SCAN left them after a search in PBEsol, and corrected for its size", "program": "VASP 6.6.1, with our DFT code for the band gap and the permittivities, and pydefect 0.10.1 for the correction", "known_error": "Only two deep acceptors' levels were checked, which were 0.06 and 0.13 eV deeper than measured; it binds localised holes less deeply than our study in r²SCAN, by up to 2 eV in the widest gaps."}, "notes": ["Charges from +3 to −1 were calculated, in a supercell of 80 atoms whose images lie 10.3 Å apart. There, at one mean-value k-point, away from Γ, VASP relaxed 14 defect structures with PBEsol, and then, with r²SCAN, the best at each charge that the defect held. A relaxation stops, often at its first step in the second functional, once it is predicted to gain under 4 meV more in the first or 8 meV in the second, and that gain is counted. One that runs out of steps may have up to 50 meV left. The size correction (after Kumagai and Oba) uses a static permittivity of 10.1 to 10.4 by axis.", "Only the nearest neighbours are listed, so longer bonds may be left out.", "The remaining notes are on the crystal's structure and ground state.", "The gap in r²SCAN is typically 20 to 30% too narrow, by our tests."], "caution": "Some of these results are doubtful; see the notes after them.", "structure": {"cell": {"a": 4.707, "c": 9.184}, "sites": [["In", "4a", 0, 0, 0], ["Al", "4b", 0, 0, 0.5], ["N", "8d", 0.2985, 0.25, 0.125]], "relaxed_in": "r²SCAN", "starting_structure": "a calculated one from the Alexandria database"}, "values": {"host_band_gap_eV": 2.54, "stable_charges": null, "transition_levels": [{"charges": "+2/0", "above_valence_band_eV": null, "below_conduction_band_eV": null}, {"charges": "0/-1", "above_valence_band_eV": 0.54, "below_conduction_band_eV": 2.0}]}, "ground_state": {"method": "r²SCAN", "program": "our DFT code", "energy_above_hull_meV_per_atom": 35, "magnetic_order": "none"}, "notes_on_the_results": {"notes": ["VASP then ran HSE06 on five of the defect's structures and on the perfect cell, with the atoms held. Those are the states that were stable in r²SCAN or might become so, and the hybrid hasn't tested any other charge. The valence-band top is the perfect cell's highest level, moved by r²SCAN's step from its k-point to the true top, and the gap of 2.5 eV is HSE06's by our DFT code.", "The study in r²SCAN has these doubts. The closed shell at a charge of +1 came out unstable beside a stable open one, from whose structure it wasn't started. So a lower form or spin of it may have been missed, and its energy and levels aren't settled. The hybrid ran only on its structures, so a level beside a charge of +1 isn't settled here either.", "As the Fermi level rises through the gap, the defect's charge seems to go from +2 to 0, then −1. (+2/0) isn't settled, and came out 0.10 eV above the valence-band top and 2.44 eV below the conduction-band bottom. It takes more than one electron at once (negative U), and there the charge +1 lies 0.65 eV higher. (0/−1) lies 0.54 eV above the valence-band top and 2.00 eV below the conduction-band bottom.", "Counting from the valence-band top, the study from r²SCAN's energies, in the same gap, has (+2/0) unsettled at 0.04 eV; (0/−1) at 0.67 eV. That study's energy at a charge of 0 isn't plain r²SCAN's, whose self-interaction tends to spread a carrier. The trapped hole's energy is taken from its orbital, as calculated in the same structure without that carrier. Not all of that study's levels are settled.", "At a charge of −1, it has 4 N at 2.03 Å, where Al had 4 N at 1.90 Å. At a charge of 0, with one unpaired electron and 53% of the atoms' spin on one N, it has 4 N at 2.01 to 2.17 Å, where Al had 4 N at 1.90 Å. At a charge of +2, with one unpaired electron and 86% of the atoms' spin on two N, it has 4 N at 1.93 to 2.09 Å, where Al had 4 N at 1.90 Å, and lies 0.3 Å off the site, and 2 N atoms have moved 0.9 Å off their sites.", "At a charge of +2, HSE06 leaves a force of 1.1 eV/Å, net of any in the perfect cell, on an atom, so that state might gain up to some tenths of an eV by relaxing. With self-interaction taken out, the study in r²SCAN traps a hole 0.67 eV from the valence-band top, at a charge of 0. Methods can differ by half an eV or more on such a carrier, even on one structure.", "That near the valence-band top, and at so high a charge, (+2/0) may not lie in the gap at all, given the error of the correction for the cell's size.", "HSE06 often makes so wide a gap too narrow, by a few tenths of an eV or, in the widest, by over 2 eV, so levels may lie further from one edge or both than is given, and one just inside the true gap may be missed.", "The remaining notes are on the crystal's structure and ground state.", "Another structure of this formula, one from the Materials Project in space group Pna2_1, lies 22 meV per atom below the crystal."]}, "run_times": {"this_property": ["Our DFT code, r²SCAN single point (8 atoms, 5×5×5 k-mesh): 5 s on 4 vCPUs (AMD EPYC).", "Our DFT code, HSE06 single point (8 atoms, 5×5×5 k-mesh): 16 s on 16 vCPUs (AMD EPYC).", "Our DFT code, r²SCAN single point with band energies (8 atoms, 6×6×6 k-mesh, bands at 4 k-points): 7 s on 4 vCPUs (AMD EPYC).", "Our DFT code, r²SCAN DFPT Γ-point phonons, permittivity and Born charges with their ground state (8 atoms, 128 k-points, further k-points of its own for the field's response): 21 s on 16 vCPUs (AMD EPYC).", "pydefect, finite-size charge corrections, 21 runs: 2 to 4 s each on 4 vCPUs (AMD EPYC), summing to 49 s.", "Its runs, timed or not, include those on the perfect crystal, and the semilocal search for the defect's structures."]}}